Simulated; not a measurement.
{"material": "A free film of non-polar orthorhombic (Pbcn) HfO2 with (100) faces, 5 layers of cations thick, at its crystal's own lattice, bare", "series": ["A free film of HfO2 with faces that come from the fluorite cube's {100}, 5 layers of cations thick, at its crystal's own lattice, bare. What changes is the phase and its face.", "A free film of non-polar orthorhombic (Pbcn) HfO2 with (100) faces, at its crystal's own lattice, bare. What changes is the thickness.", "A free film of a compound in the phase non-polar orthorhombic (Pbcn) with (100) faces, 5 layers of cations thick, at its crystal's own lattice, bare. What changes is the compound."], "method": "Plane-wave PAW DFT in VASP 6.6.1, with static nuclei and a 600 eV cutoff, on a neutral periodic film of Hf10O20 with 14 Å of vacuum and a dipole correction. It was cut from the crystal's r²SCAN+rVV10 structure (indexed on a cell of 4.899, 5.708 and 5.204 Å at 90.0°, 90.0° and 90.0°), with a face of 5.204 × 5.708 Å at 90.0°. Energies are on a 2×2 k-mesh that is shifted off Γ. Levels are on a 2×2 one with Γ, which can miss a band's edge, and so are HSE06's energies, as differences from r²SCAN+rVV10's. One-shot HSE06 is HSE06's energy and levels on r²SCAN+rVV10's orbitals, without self-consistency. There is no vibrational energy, substrate or electrode. The learned potential PET-MAD, with an electrostatic term of ours, relaxed 164 arrangements of a face on 1 cut between the layers of cations, with the inside held, and then 10 whole films. It also relaxed 16 starts made from the forms that like films take at another thickness or strain, in a smaller cell or in a like compound. With steps from PET-MAD, r²SCAN+rVV10 relaxed 3 structures, and this is the lowest that keeps the phase. The others ended -1.53 and -1.65 eV from it. No larger cell was searched, and no other phase unless this film or a like one fell into it. Every atom was free, with no symmetry. The other functionals' values are single points on that structure and on its crystal's. By our own marks, a film keeps its phase if at most a twentieth of its middle layers' bonds break, as few are new, and as vectors they lie within 0.35 Å of the crystal's on average. A bond that moves by over 1.2 Å counts as broken.", "known_errors": ["r²SCAN+rVV10's bare surface energies, as means over Wulff shapes, against 17 measured on oxides, nearly all by calorimetry on powders: 28% off on average (our mark is 25%), and 7 are too large in size; the changes between them are 79% off (mark 50%), and 37 of 49 go the right way. This missed our marks. The measurements disagree too: monoclinic ZrO2 has 3.45 J/m² by its heat of solution (Radha et al., 2009), and 1.93 by that of adsorbing water (Drazin and Castro, 2015).", "r²SCAN+rVV10's shifts of the outer atoms, against 18 from diffraction on TiO2, Al2O3, MgO and ZnO: 64% off on average (our mark is 40%), and 12 are too large in size; 16 of 18 have the right sign. This missed our marks.", "The crystals' ionisation energies in HSE06, one-shot or self-consistent, against 9 from photoemission on oxides and GaN: 7% off on average (our mark is 10%), and 3 are too large in size; the changes between them are 71% off (mark 50%), and 24 of 27 go the right way. This missed our marks.", "A search with twice the effort, from another seed, found a lower form, by over 0.02 J/m², in 0 of 40 bare films that keep their phase. The largest gain was 0.00 J/m², or 0% of their mean surface energy.", "The records give the forms so found, but a film with no such start may have missed as much.", "In PBEsol, Quantum ESPRESSO's energies for each area differ from VASP's by 1.1% on average, in 82 of our bare films.", "On average over the 348 of our bare HfO2 films that had both, one-shot HSE06 differs from self-consistent HSE06 by 0.3% in the energy for each area, +0.05 eV (+0.6%) in the ionisation energy and +0.13 eV (+2.5%) in the gap.", "Another code, our DFT code, with its own PAW files, puts the polar, antipolar and tetragonal crystals' r²SCAN+rVV10 energies over the monoclinic's within 2.1 meV per cation of VASP's, and within 3.5%."], "doubts": ["Some of these results are doubtful; see the notes after them."], "thickness_at_the_crystal's_density_nm": 1.22, "r²SCAN+rVV10_phase": "Of the 24 bonds that its middle has as cut, it has broken 0, and it has made 0 new. As vectors they lie 0.04 Å from the crystal's. The coordination there is 5.9. So it keeps its phase. It is only metastable, as another film that was found lies 1.65 eV a cell (165 meV per cation) lower in r²SCAN+rVV10, at the same lattice. Of the 24 bonds that that one's middle has as cut, it has broken 12, and it has made 6 new. As vectors they lie 1.28 Å from the crystal's. The coordination there is 5.9. So it has left its phase, as it was cut. Of the compound's crystals that we calculated, each turned and strained to fit, the nearest to its middle is monoclinic (P2₁/c), with the atoms a root-mean-square 0.53 Å off, and the next is polar orthorhombic (Pmn2₁), at 1.05 Å. That is no close fit.", "energies": {"about": "The film's energy over that of its crystal, for the area of its two faces, so it's their mean.", "surface_energy_J_per_m2": {"r²SCAN+rVV10": 2.346, "r²SCAN": 2.116, "PBEsol": 1.931, "LDA": 2.126, "one-shot HSE06": 1.949, "HSE06": 1.941, "spread_as_percent_of_the_main_value": 18}, "the_compound's_usual_phase": "monoclinic (P2₁/c)", "the_film's_energy_over_that_phase's_crystal_meV_per_cation": {"r²SCAN+rVV10": 990.4, "r²SCAN": 877.3, "PBEsol": 849.1, "LDA": 973.1, "one-shot HSE06": 788.1, "HSE06": 785.2}, "its_own_crystal's_part_of_that_meV_per_cation": {"r²SCAN+rVV10": 120.4, "r²SCAN": 92.7, "PBEsol": 133.1, "LDA": 184.9, "one-shot HSE06": 65.4, "HSE06": 65.5}}, "r²SCAN+rVV10_stress": {"about": "The film's stress beyond its crystal's, as the mean of its two faces. It's positive where a face would shrink, and x is along the cell's first axis.", "surface_stress_N_per_m": {"xx": -3.99, "yy": -0.74, "xy": 0.0}}, "levels_eV": {"the_top's_vacuum_over_the_bottom's": {"r²SCAN+rVV10": 0.0, "r²SCAN": 0.0, "PBEsol": 0.0, "LDA": 0.0, "HSE06": 0.0}, "about_the_edges": "Against the vacuum beside each face. The film's own edges are its last filled and first empty levels, wherever in the film they lie. The crystal's edges are those of the bulk, placed by the mean potential at the middle layers' cations, so they leave out surface states and confinement.", "the_film's_own_edges": {"r²SCAN+rVV10": {"top": {"ionisation_energy": 7.7, "electron_affinity": 3.2}, "bottom": {"ionisation_energy": 7.7, "electron_affinity": 3.2}, "gap": 4.5}, "one-shot HSE06": {"top": {"ionisation_energy": 8.46, "electron_affinity": 2.87}, "bottom": {"ionisation_energy": 8.46, "electron_affinity": 2.87}, "gap": 5.59}, "HSE06": {"top": {"ionisation_energy": 8.45, "electron_affinity": 2.94}, "bottom": {"ionisation_energy": 8.45, "electron_affinity": 2.94}, "gap": 5.51}}, "the_crystal's_edges": {"r²SCAN+rVV10": {"top": {"ionisation_energy": 8.15, "electron_affinity": 2.76}, "bottom": {"ionisation_energy": 8.15, "electron_affinity": 2.76}, "gap": 5.38}, "one-shot HSE06": {"top": {"ionisation_energy": 8.88, "electron_affinity": 2.29}, "bottom": {"ionisation_energy": 8.88, "electron_affinity": 2.29}, "gap": 6.59}, "HSE06": {"top": {"ionisation_energy": 8.88, "electron_affinity": 2.4}, "bottom": {"ionisation_energy": 8.88, "electron_affinity": 2.4}, "gap": 6.48}}}, "r²SCAN+rVV10_structure": {"about": "Coordinations are Hoppe's effective ones, with their weighted bond lengths. An anion's charge is Bader's, with its hydrogens'. A face's anions are those down to 1.2 Å under its outer layer of cations.", "space_group_within_0.05_A": "P2/c", "its_cut_leaves_two_like_faces": true, "the_crystal": {"coordination": 5.9, "bond_A": 2.081, "bader_charge_e": 2.67, "anions": ["8 O on 3 cations at 2.09 Å, -1.33 e"]}, "layers_of_cations_from_the_top": {"coordination": [4.7, 5.9, 5.9, 5.9, 4.7], "bond_A": [2.01, 2.081, 2.081, 2.081, 2.01], "bader_charge_e": [2.54, 2.66, 2.67, 2.66, 2.54]}, "spacings_between_them_A": [2.434, 2.453, 2.453, 2.434], "their_changes_from_the_crystal's_percent": [-0.7, 0.1, 0.1, -0.7], "each_face's_anions_and_any_foreign_ones_inside": {"top": ["2 O on 2 cations at 1.96 Å, -1.22 e", "2 O on 3 cations at 2.07 Å, -1.30 e"], "bottom": ["2 O on 2 cations at 1.96 Å, -1.22 e", "2 O on 3 cations at 2.07 Å, -1.30 e"]}, "cell_A": [[5.204, 0.0, 0.0], [0.0, 5.708, 0.0], [0.0, 0.0, 25.9]], "fractional_positions": {"O": "0.9104 0.9048 0.7296; 0.4104 0.0961 0.7296; 0.0642 0.1034 0.6429; 0.5642 0.8975 0.6429; 0.0719 0.5993 0.6395; 0.5719 0.4016 0.6395; 0.9216 0.3938 0.5520; 0.4216 0.6071 0.5519; 0.4209 0.1092 0.5425; 0.9209 0.8917 0.5425; 0.0790 0.1092 0.4575; 0.5790 0.8917 0.4575; 0.5783 0.3938 0.4481; 0.0783 0.6071 0.4481; 0.9280 0.4016 0.3605; 0.4280 0.5993 0.3605; 0.4356 0.1034 0.3571; 0.9356 0.8975 0.3571; 0.0894 0.0960 0.2704; 0.5894 0.9049 0.2704", "Hf": "0.2143 0.8601 0.6887; 0.7143 0.1408 0.6887; 0.7527 0.6719 0.5947; 0.2527 0.3291 0.5947; 0.2500 0.8254 0.5000; 0.7500 0.1756 0.5000; 0.7472 0.6719 0.4053; 0.2472 0.3291 0.4053; 0.2856 0.8601 0.3113; 0.7856 0.1408 0.3113"}}, "notes_on_the_results": {"doubts": ["Any faces with which it leaves its phase are passed over, so its faces needn't be those that it has at other thicknesses.", "No barrier towards the lower film was calculated, so this one may only rest on a shoulder on the way there."]}, "run_times": ["a crystal's r²SCAN+rVV10 relaxation in VASP, with steps from PET-MAD, 3 runs (12 to 24 atoms): 415 to 482 s each on 16 vCPUs (AMD EPYC).", "a search of the faces with the learned potential PET-MAD, 2 runs (30 atoms): 150 to 327 s each on 16 vCPUs (AMD EPYC).", "a film's r²SCAN+rVV10 relaxation in VASP, with steps from PET-MAD, 3 runs (30 atoms): 390 to 1,306 s each on 16 vCPUs (AMD EPYC, Intel Xeon).", "relaxations with the learned potential PET-MAD, 3 runs (30 atoms): 45 to 63 s each on 8 vCPUs (AMD EPYC, Intel Xeon).", "a film's single points in VASP, in r²SCAN+rVV10, r²SCAN, PBEsol and the LDA, with Bader's charges by critic2 (30 atoms): 344 s on 16 vCPUs (Intel Xeon).", "a film's one-shot HSE06 single point in VASP, after one in r²SCAN+rVV10 (30 atoms): 234 s on 16 vCPUs (AMD EPYC).", "a film's HSE06 single point in VASP, after one in r²SCAN+rVV10 (30 atoms): 1,484 s on 16 vCPUs (AMD EPYC).", "a crystal's single points in VASP, in r²SCAN+rVV10, r²SCAN, PBEsol and the LDA, with Bader's charges by critic2 (12 atoms): 166 s on 8 vCPUs (AMD EPYC).", "a crystal's one-shot HSE06 single point in VASP, after one in r²SCAN+rVV10, 3 runs (12 atoms): 105 to 192 s each on 8 vCPUs (AMD EPYC).", "a crystal's HSE06 single point in VASP, after one in r²SCAN+rVV10 (12 atoms): 637 s on 16 vCPUs (AMD EPYC).", "a crystal's single points in VASP, in r²SCAN+rVV10, r²SCAN, PBEsol and the LDA, with Bader's charges by critic2, 2 runs (12 atoms): 176 to 228 s each on 16 vCPUs (AMD EPYC).", "a crystal's HSE06 single point in VASP, after one in r²SCAN+rVV10, 2 runs (12 atoms): 583 to 905 s each on 32 vCPUs (AMD EPYC).", "a crystal's r²SCAN+rVV10 relaxation in VASP, with steps from PET-MAD, 6 runs (12 atoms): 264 to 519 s each on 8 vCPUs (AMD EPYC)."]}